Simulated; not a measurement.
{"series": "Scattering at the faces of RuAl (CsCl type), with one adsorbed O in the cell", "what_changes": "the face", "about": "These values are gathered from the members' own records, and the series may have further members that aren't given here. A pair of members is compared in the methods that have both. The methods disagree on it if two put it in opposite orders, each by more than any stated margin, and it's otherwise too close to tell if one is within that margin. Signs are counted likewise. A percentage is null where the mean size is within the margin. Agreement between methods doesn't show that they're right.", "quantities": [{"quantity": "the defect's cross-section, in Å²", "methods_and_checks": ["Plane-wave PAW DFT in the DFT code gave the probabilities with which the face reflects each Bloch state at the Fermi level of a half-infinite crystal into each other one. Boltzmann's equation then gave what that costs a current along the face, with the crystal's own band velocities and one mean free path for all states. Nothing is fitted. Structures were relaxed in r²SCAN (with rVV10 under a sheet), in cells about 1 nm wide, but for steps and ordered layers. A learned potential first relaxed any defects and roughness, and annealed or melted any cover that was laid at random, which may have ordered. All methods share those structures. Faces and their endings were chosen by their geometry, and not by their energies. drift_lost is 0 for a face that keeps every electron's velocity along it, and 1 for a diffuse one, and it passes 1 where electrons are turned back. One minus it is the specularity that gives a thick film the same resistivity under Fuchs' boundary condition on this crystal's own Fermi surface. That isn't the one that the free-electron formula would fit, nor the share that keeps its wavevector. The added resistivity times the thickness is for one such face on a film that is much thicker than the mean free path, and doesn't depend on that path. Both are means over the current's directions in the face, unless one is named. A point defect's cross-section is the rise in drift_lost over the flat bare face's, times the area for each defect. The atoms are frozen. Left out are roughness on scales beyond the cell, any conduction by surface states or by a covering layer itself, collisions while an electron lingers at the face, and a thin film's own quantised bands. This method missed its lab check. The main method differed from 14 measured rises in resistivity of thin single-crystal films, of 6 elemental metals, by a factor of 1.8 on average (all too low), with a guessed roughness or cover and the other face diffuse. In the one magnet it was over fourfold too low. It differed from 12 measured effects of covering or roughening a face by a factor of 2.0 on average, and on differences between one metal's covers did hardly better than predicting none. Nearly all of those measurements are from one laboratory. No compound has a firm check. Earlier calculations of scattering at faces missed too. For adsorbates in eight small cells, a cutoff of 570 eV, a thicker slab and a denser self-consistent mesh each moved drift_lost by at most 1.5%, four times the summed k-points by at most 3% (but one bare face's by 7%), and a deeper and finer relaxation by at most 6%. Cells 1.5 times as wide moved it by at most 3% for four rough faces and by +13% for an oxidised one, and raised four lone adsorbates' cross-sections by 0 to 23%. A smearing of 0.2 eV can itself change a face's reflections. Quantum wave packets, in tight-binding models fitted to DFT, were run on wide unrelaxed films 4 to 10 nm thick, with a lifetime of 15 fs. Their rise over the bulk's resistivity was the following multiple of this model's for the same finite film: 1.07 to 1.4 for rough Cu(111) and Cu(100), 1.4 to 1.6 for rough Rh(111), 1.6 to 2.4 for rough Mo(100), 0.8 to 0.9 for flat Cu(111), 1.2 to 1.3 for flat Rh(111), and 1.6 to 1.9 for flat Mo(100). On flat Cu(100) they gave a rise of 2 to 4%, where this model gives under 0.5%."], "members": [{"member": "RuAl(100), ending in Al", "note": "It has one in each 142 Å². Its own record has a doubt."}, {"member": "RuAl(110)", "note": "It has one in each 101 Å².", "r²SCAN": 18.0, "PBEsol": 18.4, "LAK": 18.0}]}, {"quantity": "the rise in resistivity times thickness for one defect on each nm², in µΩ cm nm", "methods_and_checks": ["Plane-wave PAW DFT in the DFT code gave the probabilities with which the face reflects each Bloch state at the Fermi level of a half-infinite crystal into each other one. Boltzmann's equation then gave what that costs a current along the face, with the crystal's own band velocities and one mean free path for all states. Nothing is fitted. Structures were relaxed in r²SCAN (with rVV10 under a sheet), in cells about 1 nm wide, but for steps and ordered layers. A learned potential first relaxed any defects and roughness, and annealed or melted any cover that was laid at random, which may have ordered. All methods share those structures. Faces and their endings were chosen by their geometry, and not by their energies. drift_lost is 0 for a face that keeps every electron's velocity along it, and 1 for a diffuse one, and it passes 1 where electrons are turned back. One minus it is the specularity that gives a thick film the same resistivity under Fuchs' boundary condition on this crystal's own Fermi surface. That isn't the one that the free-electron formula would fit, nor the share that keeps its wavevector. The added resistivity times the thickness is for one such face on a film that is much thicker than the mean free path, and doesn't depend on that path. Both are means over the current's directions in the face, unless one is named. A point defect's cross-section is the rise in drift_lost over the flat bare face's, times the area for each defect. The atoms are frozen. Left out are roughness on scales beyond the cell, any conduction by surface states or by a covering layer itself, collisions while an electron lingers at the face, and a thin film's own quantised bands. This method missed its lab check. The main method differed from 14 measured rises in resistivity of thin single-crystal films, of 6 elemental metals, by a factor of 1.8 on average (all too low), with a guessed roughness or cover and the other face diffuse. In the one magnet it was over fourfold too low. It differed from 12 measured effects of covering or roughening a face by a factor of 2.0 on average, and on differences between one metal's covers did hardly better than predicting none. Nearly all of those measurements are from one laboratory. No compound has a firm check. Earlier calculations of scattering at faces missed too. For adsorbates in eight small cells, a cutoff of 570 eV, a thicker slab and a denser self-consistent mesh each moved drift_lost by at most 1.5%, four times the summed k-points by at most 3% (but one bare face's by 7%), and a deeper and finer relaxation by at most 6%. Cells 1.5 times as wide moved it by at most 3% for four rough faces and by +13% for an oxidised one, and raised four lone adsorbates' cross-sections by 0 to 23%. A smearing of 0.2 eV can itself change a face's reflections. Quantum wave packets, in tight-binding models fitted to DFT, were run on wide unrelaxed films 4 to 10 nm thick, with a lifetime of 15 fs. Their rise over the bulk's resistivity was the following multiple of this model's for the same finite film: 1.07 to 1.4 for rough Cu(111) and Cu(100), 1.4 to 1.6 for rough Rh(111), 1.6 to 2.4 for rough Mo(100), 0.8 to 0.9 for flat Cu(111), 1.2 to 1.3 for flat Rh(111), and 1.6 to 1.9 for flat Mo(100). On flat Cu(100) they gave a rise of 2 to 4%, where this model gives under 0.5%."], "members": [{"member": "RuAl(100), ending in Al", "note": "It has one in each 142 Å². Its own record has a doubt."}, {"member": "RuAl(110)", "note": "It has one in each 101 Å².", "r²SCAN": 1.96, "PBEsol": 2.0, "LAK": 1.98}]}]}